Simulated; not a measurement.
{"fragment": "Cl", "formula": "Cl", "covered_by": "Al*, 23 in the cell, or 15.7 a nm²", "face": "θ-CuAl₂(001)", "about": "Part of a network of reactions for the thermal atomic layer deposition of CuAl2 on itself. The slab was cut from the crystal at rev-vdW-DF2's lattice (a = 6.044, c = 4.870 Å), and is 7.1 Å thick, with its lowest 55% of atoms held and Al outermost. In rev-vdW-DF2 it had the lowest surface energy of 29 endings of 9 low-index faces that aren't polar, each in its smallest cell, at chemical potentials midway between those of the film's equilibria with its two neighbouring solids. In rev-vdW-DF2's tests of this slab with Cl, CO and an adatom, a finer k-mesh than the energies' moved an energy of adsorption by up to 0.07 eV (5.8%), a wider cell (where the site was the same) by 0.02 eV (1.8%), and more held layers by 0.10 eV (8.0%), where the percentages are of those energies' mean size. The film is taken to be this form of the crystal, though it may grow in another, or be amorphous.", "method": "Plane-wave PAW DFT in our DFT code. rev-vdW-DF2 made the structures and vibrations, from starts that learned potentials proposed, and r²SCAN+rVV10, optB88-vdW and RPBE are single points on those structures. optB88-vdW is close kin to rev-vdW-DF2, so their agreement shows little. RPBE has no dispersion, so it binds large fragments too weakly, to the slab and to each other. A star marks what is adsorbed. Energies are electronic, with no zero-point energy unless they say so. PET-MAD ran with D3 dispersion. The slab is Al64Cu24, with its lowest 48 atoms held, in a cell of 1.46 nm² by 25 Å, with a dipole correction. Its k-mesh is 3×3 for structures and 3×3 for energies, which are extrapolated from a Gaussian smearing of 0.2 eV. Each energy had a search for lower electronic states. rev-vdW-DF2's also tested for a magnet, and the other methods have spin only where it found one. In a bond or a structure the slab's atoms are marked (s) and the layer's (l), and z is from the slab's highest atom under the layer alone. Atoms count as bonded within 1.22 times the sum of their covalent radii plus 0.1 Å, and hollows of different stacking aren't told apart. Wavenumbers are with the slab held still, so by the reduced mass the stretch of a bond to one of its atoms is too low, by up to about half where that atom is much the lighter. The layer is held still too, so the stretch of a heavy atom's bond to one of its light atoms can be several times too low. The layer serves as the surface. Its atoms stay near their places in the lowest arrangement found in which all touch the slab, and none of the slab's moves by over about 1.8 Å. Each energy is taken against that layer alone. Whatever the equation names is added to the whole layer. Whether such a layer would form, or last at a process's temperature, isn't tested here.", "the_layer_alone_in_rev-vdW-DF2": {"copies_by_their_bonds": {"Al to 4 Al and 1 Cu": 7, "Al to 1 Al": 6, "Al to 2 Al": 5, "Al to 3 Al": 3, "no bond to the slab": 2}, "contacts_of_bonding_length_between_copies": {"Al–Al": 59}}, "known_errors": ["Against 9 binding energies of H, O and small molecules on Ru, Rh and Ir, derived from measurements, the mean absolute error was 0.33 eV (29% of the mean size) in rev-vdW-DF2, 0.49 (43%) in r²SCAN+rVV10, 0.33 (29%) in optB88-vdW and 0.29 (25%) in RPBE. In rev-vdW-DF2, all of them were too strong. RPBE's error is mostly that of NH₃ and two alkanes, which it binds too weakly or not at all. In rev-vdW-DF2, 7 differences between them of over 0.2 eV (0.61 on average) were 25% off, and 100% had the right sign. So rev-vdW-DF2 missed our pass mark (0.2 eV and 25%, with differences under 50% off and 85% right in sign). Trends between faces are barely tested. No measured case had a halogen, a precursor or a large ligand, or was on Mo or a compound.", "That check is of clean faces. Among spectators only two values were checked, water's binding among O on Ru and CO's barrier to burning among O on Rh (with 0.44 of a layer, against the measured 0.5), and the mean absolute error was 0.18 eV (20% of the mean size) in rev-vdW-DF2, 0.33 (37%) in r²SCAN+rVV10, 0.18 (21%) in optB88-vdW and 0.27 (30%) in RPBE. These are too few for a pass.", "A lower arrangement may exist. A fragment that is no step's reactant has seldom had such a start.", "Of 161 random states and tops on covered faces, a search twice as long from another seed found one lower by over 0.1 eV for 29 (18%), by 1.12 eV at most, and only a higher one for 25. It found one for 1 of the 2 that had none.", "In 14 random cases with no spin in the narrower cells, VASP's r²SCAN+rVV10 gave the saddles' heights over their two ends within 0.008 eV of this program's on average (1.0% of their mean size), and 0.04 eV at worst."], "search": "The learned potential PET-MAD relaxed 32 starts. Another learned potential relaxed the lowest again, with more starts. DFT relaxed 5 of the proposed structures.", "reaction": "Cl(g) → Cl*", "its_energy_eV": {"covered": {"rev-vdW-DF2": -3.87, "r²SCAN+rVV10": -3.95, "optB88-vdW": -3.88, "RPBE": -3.61, "range": "0.34 eV, 9% of their mean size (0.08 eV without RPBE)", "signs": "agree"}, "clean": {"rev-vdW-DF2": -3.9, "r²SCAN+rVV10": -3.91, "optB88-vdW": -3.94, "RPBE": -3.58}}, "rise_from_the_clean_face_eV": {"rev-vdW-DF2": 0.03, "r²SCAN+rVV10": -0.04, "optB88-vdW": 0.06, "RPBE": -0.03, "range": "0.10 eV, of values near zero (0.10 eV without RPBE)", "signs": "differ"}, "in_rev-vdW-DF2": {"bonded": "Cl to 1 Al", "bonded_on_the_clean_face": "Cl to 1 Al", "bonds_to_the_slab_Å": {"Cl1–Al(l)": [2.14]}, "bader_charge_e": -0.82, "work_function_eV": {"the_layer_alone": 4.32, "with_it": 4.71}, "structure_Å": "Cl1 0.00 0.00 5.42; Al(l) -0.32 0.01 3.30"}, "doubts": ["Some of these results are doubtful; see the notes after them."], "notes_on_the_results": {"doubts": ["Cl* moves distant atoms of the slab or the layer by up to 0.68 Å, so its energy may include a change of the face itself."]}, "run_times": ["a search for a fragment's layers with the learned potential PET-MAD (116 atoms): 3,541 s on 16 vCPUs (AMD EPYC).", "anneals by molecular dynamics, and relaxations with a learned potential, and not DFT (111 atoms): 121 s on one shared H100.", "relaxations with a learned potential, and not DFT, 2 runs (111 to 112 atoms): 2 to 6 s each on one shared H100.", "rev-vdW-DF2 relaxation of a slab in our DFT code, 13 runs (111 to 112 atoms): 81 to 342 s each on 16 vCPUs (AMD EPYC, Intel Xeon).", "rev-vdW-DF2 single point on a slab in our DFT code, with a search for lower electronic states, 4 runs (111 to 112 atoms): 129 to 367 s each on 16 vCPUs (AMD EPYC, Intel Xeon).", "a search for a fragment's poses with the learned potential PET-MAD (112 atoms): 139 s on 16 vCPUs (Intel Xeon).", "r²SCAN+rVV10 single point on a slab in our DFT code, with a search for lower electronic states, 2 runs (111 to 112 atoms): 109 to 148 s each on 16 vCPUs (AMD EPYC).", "optB88-vdW single point on a slab in our DFT code, with a search for lower electronic states, 2 runs (111 to 112 atoms): 40 to 70 s each on 16 vCPUs (AMD EPYC).", "RPBE single point on a slab in our DFT code, with a search for lower electronic states, 2 runs (111 to 112 atoms): 30 to 45 s each on 16 vCPUs (AMD EPYC).", "rev-vdW-DF2 force constants of an adsorbate by finite differences in our DFT code (112 atoms): 281 s on 16 vCPUs (AMD EPYC)."]}